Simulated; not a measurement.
{"formula": "Ba2MgSnTe5", "space_group": "Cmc2_1", "property": "Bader charges", "method": {"name": "r²SCAN+rVV10, with Bader's analysis of the density", "program": "our DFT code", "known_error": "In our tests on over 100 crystals, our DFT code's and VASP's mean charges of an element differed by 0.01 e in the median, and by about 0.3 e at most, in perchlorates, where our DFT code's match a calculation with all the electrons."}, "notes": ["Sites are numbered by element in the order of the structure's list, and are given only where an element's atoms differ by 0.05 e or more.", "A Bader charge is not an oxidation state: in a salt it's usually smaller, and in an alloy it also counts how the atoms share the space.", "Our own script averages the atoms' charges, and gives any maximum of the density on a bond between two like atoms of a non-metal or metalloid to those atoms.", "The values leave out spin–orbit coupling."], "caution": "The crystal's structure or ground state is in some doubt; see the notes after the results.", "values": {"mean_charges_e": {"Ba": 1.4, "Mg": 1.62, "Sn": 0.77, "Te": -1.04}, "charges_of_unlike_sites_e": {"Te1": -0.52, "Te2": -1.44, "Te3": -0.97, "Te4": -1.4, "Te5": -0.86}, "mean_basin_volumes_Å3": {"Ba": 28.5, "Mg": 7.7, "Sn": 25.4, "Te": 46.6}}, "structure": {"cell": {"a": 4.453, "b": 21.295, "c": 13.623}, "sites": [["Ba", "4a", 0, 0.1249, 0], ["Ba", "4a", 0, 0.1272, 0.3769], ["Mg", "4a", 0, 0.2284, 0.7241], ["Sn", "4a", 0, 0.4329, 0.1375], ["Te", "4a", 0, 0.0356, 0.7571], ["Te", "4a", 0, 0.2913, 0.3568], ["Te", "4a", 0, 0.3113, 0.0696], ["Te", "4a", 0, 0.3566, 0.6895], ["Te", "4a", 0, 0.4959, 0.9615]], "relaxed_in": "r²SCAN+rVV10", "starting_structure": "a calculated one from the Alexandria database"}, "ground_state": {"method": "r²SCAN+rVV10", "program": "our DFT code", "energy_above_hull_meV_per_atom": 38, "magnetic_order": "none"}, "notes_on_the_results": {"notes": ["The remaining notes are on the crystal's structure and ground state.", "In r²SCAN+rVV10, a gap as narrow as this crystal's is often half the real one, or less.", "Spin–orbit coupling takes the ground state's density of states at the Fermi level from 0.00 to 0.04 per eV per atom."]}, "run_times": {"this_property": ["Our DFT code, r²SCAN+rVV10 single point with Bader charges (18 atoms, 81 k-points): 36 s on 16 vCPUs (AMD EPYC)."]}}